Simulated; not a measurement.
{"material": "amorphous SiO₂/largely crystalline HfO₂ with an oxide layer of 75% Al and 25% Ce", "family": "dipole layers between amorphous silica and largely crystalline hafnia", "design": {"dopant": "Al", "codopant": "Ce", "share": 25}, "added_cations_1e14_per_cm2": {"Al": 5.44, "Ce": 1.81}, "method": "Learned potentials made this structure. NEP89 quenched the two films, and PET-MAD relaxed them, and then, with every mass set to 25 u, melted the middle of the stack at 5000 K, held it at 3200 K for 4.5 ps, cooled it to 1400 K in 9 ps and then to 100 K, and relaxed it. r²SCAN at 500 eV (PAW, Γ point, dipole correction) then relaxed it for up to 12 steps, towards 0.12 eV/Å. Atoms tagged 0 stayed where the potentials put them, and those tagged 2 moved as one body. The undoped stacks' and crystalline oxides' values were calculated beforehand in the DFT code, with the same PAW files. A threshold shift is the vacuum step of a blank, which is the same stack with a layer of HfO₂, less this stack's.", "check_against_measurements": "This method missed its check: for six elements, differences between mean shifts were 0.32 V off, where 0.25 was allowed and predicting no change gives 0.44. That supports a large change's direction, and not its size. The other quantities are unchecked. Measured with Al alone, in other stacks: +40 mV for each 10¹⁴/cm² (Suarez-Segovia et al., IEEE Electron Device Letters), and +0.12 V for 0.56 nm of its oxide (Zheng et al., IEEE Transactions on Electron Devices, 2022). No measured shift was compared for Ce.", "limits": "There is no silicon channel, gate metal or fixed charge, and the layer was put at the interface by hand. The potentials have no explicit long-range electrostatics. PET-MAD's energies favour large dipoles more than r²SCAN's do, so it probably exaggerates differences between layers. The slab's free faces can set its gap. The melt's height is fixed by an assumed volume for each oxide, which the added thickness mostly repeats.", "note": "This is one small glass. Its step scatters from glass to glass by 0.6 to 1.2 V, depending on the layer, so only the mean of many is a prediction. A state's shares are as the DFT code divides it among the atoms, and another division would give other shares.", "zero_of_the_shifts": "The blank only adds HfO₂ to HfO₂, which should shift nothing, yet its vacuum step lies 0.26 ± 0.05 V from that of the stack with no layer, for an unknown cause. So the zero of these shifts is unsure by about that much, and those from the blank were mostly more negative than the measured ones. This layer's mean shift is negative from the blank and positive from the stack with no layer, so the calculation doesn't show which way it moves a threshold.", "threshold_shift_of_all_cells_V": {"mean": -0.021, "standard_error": 0.073, "cells": 122, "mean_from_the_stack_with_no_layer": 0.248}, "r2SCAN": {"vacuum_step_hafnia_less_silica_eV": -0.97, "slab_gap_eV": 0.771, "highest_filled_state_shares": {"Si": 0.01, "O": 0.94, "Hf": 0.01, "Al": 0.05, "Ce": 0.01}, "lowest_empty_state_shares": {"Si": 0.0, "O": 0.05, "Hf": 0.0, "Al": 0.0, "Ce": 0.95}, "threshold_shift_V": -0.504, "largest_force_left_eV_per_angstrom": 0.046, "dopants": {"Al": {"effective_coordination_number": 3.92, "oxygen_bond_angstrom": 1.759, "share_of_its_oxygens_on_Si": 0.4, "share_of_its_oxygens_on_Hf": 0.6}, "Ce": {"effective_coordination_number": 4.8, "oxygen_bond_angstrom": 2.246, "share_of_its_oxygens_on_Si": 0.45, "share_of_its_oxygens_on_Hf": 0.55}}, "Si_O_Si_bridges": 41, "oxygens_on_one_Si": 14, "O_O_bonds": 0}, "structure_from_the_learned_potentials": {"cell_angstrom": [10.5, 10.5, 29.0], "elements": "Si Si O O O O O Si O O Si O O O Si O O O Si O O Si Si O O O O Si O O O O Si O Si O Si O Si O O O O O Si O Si Si Si O O Si Si O O O O O O Si O O O O O Si O Si Si O Si O O O O Hf O Hf Hf Hf O O O O O O Hf Hf Hf O O O Hf Hf Hf O O O O O Hf O O O O Hf Hf O O Hf O Hf O O O Hf Hf O O O Hf Hf O O Hf O Hf Hf O Hf O Hf O O O O O O O O O O O O Al Ce O O O O O O O Al O O Al O O O Al Al Al O Ce", "tags": "000111010100000011001001000110110001111011011111100000000101101100010110222122122112112112122112112122221111222212121212121111222122111111112222111111111111111111111", "positions_angstrom": [[7.484, 8.54, 6.383], [7.099, 0.85, 6.371], [1.597, 6.34, 6.04], [5.228, 8.793, 15.675], [5.171, 4.914, 12.202], [8.023, 8.566, 10.999], [4.735, 9.194, 9.049], [3.864, 9.055, 11.915], [6.748, 2.186, 5.505], [9.998, 2.489, 11.641], [2.865, 2.581, 6.508], [6.34, 3.605, 7.615], [8.898, 7.745, 6.429], [1.711, 3.65, 6.071], [1.023, 4.974, 6.682], [5.766, 0.5, 7.271], [1.746, 7.39, 13.245], [6.956, 6.815, 12.712], [5.43, 6.338, 6.146], [4.28, 2.982, 5.868], [5.872, 2.436, 11.393], [6.027, 9.98, 8.521], [9.657, 0.68, 8.201], [10.032, 4.519, 9.972], [5.428, 6.012, 7.761], [2.886, 7.628, 7.997], [1.308, 4.886, 8.284], [5.421, 6.338, 12.906], [9.417, 5.125, 14.868], [9.919, 5.189, 6.49], [6.466, 0.473, 9.735], [9.809, 6.788, 12.81], [6.574, 5.019, 8.398], [10.076, 2.051, 8.996], [5.82, 3.424, 6.074], [1.667, 2.854, 10.322], [5.356, 0.994, 10.813], [0.222, 8.677, 11.273], [0.685, 7.313, 12.039], [6.456, 7.503, 5.717], [3.858, 1.282, 10.248], [0.057, 7.503, 15.359], [7.07, 8.876, 7.931], [1.132, 6.364, 10.762], [5.433, 3.963, 10.942], [6.512, 4.702, 9.972], [9.475, 6.643, 14.383], [8.192, 1.001, 15.122], [9.368, 9.473, 10.88], [3.097, 2.569, 8.107], [2.08, 8.963, 5.911], [1.762, 10.338, 6.742], [2.645, 7.499, 6.393], [8.332, 1.097, 7.391], [2.472, 10.2, 8.185], [7.482, 9.965, 5.571], [10.321, 6.966, 8.441], [2.926, 8.844, 10.564], [4.007, 6.961, 5.703], [0.466, 5.738, 9.417], [5.195, 10.139, 11.755], [2.395, 1.121, 5.987], [9.495, 10.085, 9.389], [4.052, 3.874, 10.12], [0.201, 0.15, 7.071], [9.241, 6.435, 7.32], [7.943, 5.784, 8.011], [0.039, 2.976, 10.244], [3.154, 8.936, 8.919], [3.177, 9.65, 13.188], [3.111, 2.634, 9.696], [5.884, 4.93, 5.419], [5.475, 4.235, 21.565], [5.477, 7.736, 21.558], [8.003, 0.742, 21.759], [10.401, 7.691, 19.46], [8.0, 7.74, 21.756], [4.218, 0.735, 23.142], [5.13, 0.807, 19.341], [9.468, 4.238, 23.154], [2.748, 7.732, 21.749], [1.266, 7.746, 17.993], [4.004, 6.029, 19.744], [0.228, 0.748, 21.561], [1.314, 2.485, 19.858], [9.301, 2.57, 19.8], [4.22, 4.233, 23.148], [5.188, 0.208, 15.971], [2.493, 9.461, 18.159], [5.508, 2.487, 23.522], [8.078, 2.215, 16.219], [0.224, 4.235, 21.571], [9.469, 7.738, 23.143], [9.777, 3.364, 15.656], [7.898, 2.45, 18.309], [3.069, 2.481, 23.577], [1.395, 9.519, 19.89], [1.116, 2.786, 15.797], [0.26, 9.49, 23.505], [9.422, 9.409, 20.016], [1.637, 9.486, 22.038], [0.226, 7.734, 21.56], [2.752, 0.738, 21.752], [3.07, 9.483, 23.563], [1.245, 5.999, 19.905], [0.01, 0.792, 19.517], [5.198, 4.346, 19.314], [9.115, 1.942, 14.139], [8.319, 5.993, 23.576], [9.472, 0.739, 23.146], [5.479, 0.745, 21.563], [1.633, 2.485, 22.051], [2.143, 9.343, 15.717], [5.508, 9.486, 23.51], [4.082, 9.534, 19.683], [6.885, 5.988, 22.047], [0.106, 4.16, 19.391], [8.0, 4.239, 21.768], [3.868, 0.423, 17.64], [3.07, 5.988, 23.574], [5.214, 7.76, 19.467], [6.887, 9.49, 22.046], [6.54, 2.394, 19.889], [6.934, 4.33, 18.152], [4.859, 6.867, 16.249], [8.853, 0.618, 18.286], [4.217, 7.733, 23.137], [1.632, 5.983, 22.05], [8.321, 9.489, 23.574], [2.599, 6.087, 18.167], [0.259, 5.99, 23.522], [6.884, 2.489, 22.053], [2.8, 6.603, 15.994], [9.246, 5.991, 19.114], [6.662, 9.43, 19.694], [9.075, 10.453, 12.175], [6.586, 6.069, 19.996], [4.124, 2.62, 19.062], [8.911, 8.345, 17.749], [1.246, 0.634, 17.883], [8.321, 2.488, 23.581], [5.508, 5.987, 23.514], [0.26, 2.485, 23.525], [2.749, 4.234, 21.765], [10.132, 1.257, 12.831], [2.526, 2.395, 17.285], [9.027, 10.194, 15.518], [4.655, 7.653, 12.25], [5.141, 6.139, 14.464], [3.873, 7.844, 17.901], [1.045, 0.791, 13.618], [4.327, 5.039, 17.486], [6.38, 7.072, 17.741], [7.571, 5.956, 18.527], [1.597, 4.356, 17.965], [3.625, 1.159, 15.202], [1.841, 7.731, 15.02], [9.537, 3.702, 17.608], [6.738, 0.511, 14.603], [8.239, 7.639, 14.847], [2.38, 0.102, 14.412], [9.229, 8.576, 16.05], [8.182, 9.592, 18.8], [6.301, 0.912, 17.657], [7.231, 8.84, 12.907]]}, "structure_after_r2SCAN": {"cell_angstrom": [10.5, 10.5, 29.0], "elements": "Si Si O O O O O Si O O Si O O O Si O O O Si O O Si Si O O O O Si O O O O Si O Si O Si O Si O O O O O Si O Si Si Si O O Si Si O O O O O O Si O O O O O Si O Si Si O Si O O O O Hf O Hf Hf Hf O O O O O O Hf Hf Hf O O O Hf Hf Hf O O O O O Hf O O O O Hf Hf O O Hf O Hf O O O Hf Hf O O O Hf Hf O O Hf O Hf Hf O Hf O Hf O O O O O O O O O O O O Al Ce O O O O O O O Al O O Al O O O Al Al Al O Ce", "tags": "000111010100000011001001000110110001111011011111100000000101101100010110222122122112112112122112112122221111222212121212121111222122111111112222111111111111111111111", "positions_angstrom": [[7.484, 8.54, 6.383], [7.099, 0.85, 6.371], [1.597, 6.34, 6.04], [4.716, 8.82, 15.561], [4.983, 4.912, 12.145], [7.848, 8.487, 10.812], [4.735, 9.194, 9.049], [3.71, 9.111, 11.903], [6.748, 2.186, 5.505], [9.853, 2.5, 11.588], [2.865, 2.581, 6.508], [6.34, 3.605, 7.615], [8.898, 7.745, 6.429], [1.711, 3.65, 6.071], [1.023, 4.974, 6.682], [5.766, 0.5, 7.271], [1.526, 7.484, 13.166], [6.774, 6.766, 12.524], [5.43, 6.338, 6.146], [4.28, 2.982, 5.868], [5.798, 2.452, 11.376], [6.027, 9.98, 8.521], [9.657, 0.68, 8.201], [9.987, 4.529, 9.939], [5.428, 6.012, 7.761], [2.886, 7.628, 7.997], [1.308, 4.886, 8.284], [5.252, 6.325, 12.842], [8.918, 5.165, 14.659], [9.919, 5.189, 6.49], [6.418, 0.48, 9.753], [9.613, 6.739, 12.636], [6.574, 5.019, 8.398], [10.076, 2.051, 8.996], [5.82, 3.424, 6.074], [1.614, 2.886, 10.344], [5.275, 1.019, 10.789], [0.036, 8.669, 11.189], [0.508, 7.315, 11.951], [6.456, 7.503, 5.717], [3.78, 1.297, 10.241], [-0.353, 7.516, 15.177], [7.07, 8.876, 7.931], [1.085, 6.371, 10.738], [5.364, 3.975, 10.904], [6.476, 4.713, 9.976], [9.106, 6.66, 14.163], [7.699, 1.012, 14.904], [9.179, 9.418, 10.767], [3.097, 2.569, 8.107], [2.08, 8.963, 5.911], [1.762, 10.338, 6.742], [2.645, 7.499, 6.393], [8.332, 1.097, 7.391], [2.472, 10.2, 8.185], [7.482, 9.965, 5.571], [10.321, 6.966, 8.441], [2.844, 8.852, 10.534], [4.007, 6.961, 5.703], [0.443, 5.729, 9.397], [5.072, 10.153, 11.718], [2.395, 1.121, 5.987], [9.402, 10.058, 9.319], [4.007, 3.891, 10.056], [0.201, 0.15, 7.071], [9.241, 6.435, 7.32], [7.943, 5.784, 8.011], [-0.014, 2.993, 10.236], [3.154, 8.936, 8.919], [3.002, 9.774, 13.122], [3.046, 2.657, 9.688], [5.884, 4.93, 5.419], [4.863, 4.242, 21.327], [4.865, 7.743, 21.32], [7.391, 0.749, 21.521], [9.843, 7.715, 19.216], [7.388, 7.747, 21.518], [3.607, 0.742, 22.904], [4.565, 0.805, 19.12], [8.856, 4.245, 22.916], [2.137, 7.739, 21.511], [0.734, 7.749, 17.75], [3.429, 6.027, 19.542], [-0.384, 0.755, 21.323], [0.732, 2.488, 19.6], [8.72, 2.58, 19.562], [3.608, 4.24, 22.91], [4.686, 0.239, 15.778], [1.961, 9.464, 17.949], [4.896, 2.494, 23.284], [7.547, 2.226, 15.982], [-0.388, 4.243, 21.333], [8.857, 7.746, 22.905], [9.238, 3.391, 15.441], [7.336, 2.46, 18.081], [2.457, 2.488, 23.339], [0.796, 9.516, 19.645], [0.554, 2.782, 15.551], [-0.352, 9.497, 23.267], [8.821, 9.406, 19.784], [1.025, 9.493, 21.8], [-0.386, 7.741, 21.322], [2.141, 0.746, 21.514], [2.458, 9.49, 23.325], [0.664, 6.005, 19.664], [-0.571, 0.79, 19.279], [4.635, 4.342, 19.095], [8.631, 1.939, 13.913], [7.707, 6.001, 23.338], [8.86, 0.747, 22.907], [4.867, 0.753, 21.325], [1.021, 2.493, 21.813], [1.72, 9.36, 15.582], [4.896, 9.494, 23.272], [3.5, 9.543, 19.49], [6.273, 5.995, 21.809], [-0.458, 4.173, 19.152], [7.388, 4.246, 21.53], [3.337, 0.417, 17.431], [2.458, 5.996, 23.335], [4.649, 7.771, 19.26], [6.275, 9.497, 21.808], [5.954, 2.401, 19.649], [6.381, 4.33, 17.925], [4.384, 6.877, 16.102], [8.287, 0.62, 18.044], [3.605, 7.74, 22.899], [1.02, 5.99, 21.812], [7.709, 9.496, 23.336], [2.057, 6.082, 17.965], [-0.353, 5.997, 23.284], [6.272, 2.497, 21.815], [2.351, 6.565, 15.793], [8.678, 6.006, 18.884], [6.08, 9.453, 19.43], [8.753, 10.409, 12.011], [6.006, 6.06, 19.764], [3.544, 2.619, 18.824], [8.409, 8.371, 17.495], [0.702, 0.644, 17.653], [7.709, 2.495, 23.343], [4.896, 5.994, 23.276], [-0.352, 2.492, 23.286], [2.137, 4.242, 21.527], [9.752, 1.232, 12.724], [1.965, 2.39, 17.085], [8.574, 10.224, 15.287], [4.535, 7.728, 12.276], [4.982, 6.14, 14.391], [3.328, 7.843, 17.71], [0.606, 0.609, 13.47], [3.806, 5.047, 17.299], [5.873, 7.098, 17.546], [7.012, 5.94, 18.319], [1.055, 4.358, 17.729], [3.122, 1.252, 15.062], [1.426, 7.75, 14.917], [8.987, 3.719, 17.376], [6.259, 0.486, 14.392], [7.887, 7.714, 14.556], [1.983, 0.103, 14.28], [8.817, 8.618, 15.827], [7.612, 9.589, 18.546], [5.761, 0.935, 17.424], [6.949, 8.825, 12.666]]}, "run_times": ["melt and quench of 2 cells with the learned potential PET-MAD, 64 runs (165 atoms): 2,062 to 5,563 s each on 4 vCPUs (AMD EPYC, Intel Xeon).", "r²SCAN relaxation, 128 runs (165 atoms): 349 to 7,947 s each on 16 vCPUs (AMD EPYC, Intel Xeon).", "HSE06 single point, 4 runs (165 atoms): 695 to 924 s each on 16 vCPUs (AMD EPYC)."]}